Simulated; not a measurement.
{"formula": "Cu3NbTe3S", "space_group": "R3m", "property": "orbital make-up of the electronic states", "method": {"name": "r²SCAN+rVV10, with Löwdin's projections of the states", "program": "our DFT code", "known_error": "In our tests on 61 crystals, our DFT code and VASP agreed within 0.05 eV on a centre and 1 point on a share nine times in ten, but another choice of orbitals often changes a share by 10 to 60% of itself, and typically moves a centre by 0.1 eV, or by 0.3 for an early metal's d and 0.7 for a metal's p."}, "notes": ["Our DFT code projects the states on free atoms' orbitals, made orthogonal by Löwdin's method, and our own script averages over energy, so counts and shares are approximate.", "A shell's centre is the mean energy of the middle 80% of its filled states, over all its element's atoms, and its marks are the means around their 10% and 90% points. Its count includes its share of the bonds, so a formally empty shell has one too.", "Energies are from the valence-band top, and states are counted down to −12 eV, or −17 for Nb 4d, Te 5s, Te 5p and S 3p. A shell may have gaps between its marks, so its centre is a mean and needn't be a level. Weight in a distant band can pull a mark far out, and the centre too.", "The shares of the highest filled and the lowest empty state are means over any states that are degenerate with them. Those within 0.3 eV can differ, since a flatter band nearby can outweigh that state.", "The rest of the states lies in shells that aren't named, such as most elements' outer s, or in no orbital, as between the atoms. Most metals' empty p shells aren't projected on, so their neighbours' counts and shares take in part of that weight.", "These states are calculated without spin–orbit coupling, which would split Te 5p.", "The remaining notes are on the crystal's structure and ground state.", "r²SCAN+rVV10 puts Cu's and Ag's filled d levels too high, so such a compound's gap is typically 0.6 to 1.1 eV too narrow, and can close."], "structure": {"cell": {"a": 8.12, "c": 10.241}, "sites": [["Cu", "9b", 0.1605, 0.8395, 0], ["Nb", "3a", 0, 0, 0.1706], ["Te", "9b", 0.1777, 0.8223, 0.2547], ["S", "3a", 0, 0, 0.9445]], "relaxed_in": "r²SCAN+rVV10", "starting_structure": "a calculated one, made by putting other elements into a structure from the Materials Project or the Crystallography Open Database and relaxing it with the learned potential PET-OMat"}, "values": {"filled_shells": {"Cu 3d": {"electrons_per_atom": 9.7, "centre_eV": -2.67, "lower_mark_eV": -4.0, "upper_mark_eV": -1.5}, "Nb 4d": {"electrons_per_atom": 4.3, "centre_eV": -3.06, "lower_mark_eV": null, "upper_mark_eV": -1.1}, "Te 5s": {"electrons_per_atom": 1.8, "centre_eV": -11.47, "lower_mark_eV": -12.0, "upper_mark_eV": -7.1}, "Te 5p": {"electrons_per_atom": 4.4, "centre_eV": -3.04, "lower_mark_eV": -5.0, "upper_mark_eV": -0.8}, "S 3p": {"electrons_per_atom": 4.6, "centre_eV": -4.19, "lower_mark_eV": -5.6, "upper_mark_eV": -1.4}}, "shares_within_0.3_eV_of_the_valence_band_top_percent": {"Te 5p": 64, "Cu 3d": 26, "S 3p": 5, "Nb 4d": 1, "the rest": 4}, "shares_within_0.3_eV_of_the_conduction_band_bottom_percent": {"Nb 4d": 50, "Te 5p": 26, "Cu 3d": 9, "S 3p": 4, "Te 5s": 2, "the rest": 10}, "shares_of_the_highest_filled_state_percent": {"Te 5p": 73, "Cu 3d": 23, "the rest": 3}, "shares_of_the_lowest_empty_state_percent": {"Nb 4d": 51, "Te 5p": 24, "Cu 3d": 10, "S 3p": 4, "Te 5s": 2, "the rest": 9}}, "ground_state": {"method": "r²SCAN+rVV10", "program": "our DFT code", "energy_above_hull_meV_per_atom": 22, "magnetic_order": "none"}, "notes_on_the_results": {"notes": ["Part of Nb 4d lies far down, among the s bands, which pull its lower mark down to −7.4 eV, so that isn't given as a value."]}, "run_times": {"this_property": ["Our DFT code, r²SCAN+rVV10 single point with density of states (8 atoms, 5×5×5 k-mesh, 10×10×10 k-mesh for the density of states): 25 s on 16 vCPUs (AMD EPYC)."]}}